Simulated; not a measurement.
{"formula": "CoPd2Pt6", "space_group": "P-6m2", "property": "magnetocrystalline anisotropy and orbital moments", "method": {"name": "r²SCAN with spin–orbit coupling, in the projected form, by second variation, summed by tetrahedra", "program": "dft", "known_error": "On 20 ferromagnetic metals in our tests, given their measured structures and orders, it had the measured easy direction for 16 and the anisotropy constant within a factor of two for 10, but another order can reverse its sign. r²SCAN has no unique form for spins that can tilt. On 60 random magnets with small cells, in the DFT code but with smearing, older PAW data and coarser k-meshes, the spin–orbit part in its multicollinear form, which we trust less, differed from the projected form's by a median of 21%, and had the other sign for 6. In the projected form, second variation came within 10% of self-consistent runs for 56 of the 58 of those that had both."}, "notes": ["With so heavy an element, second variation can be a third off a self-consistent result.", "The anisotropy is for 0 K, and includes the dipolar energy. We haven't tested the orbital moments against measurements.", "An element's sites are numbered as they come in the structure.", "The remaining notes are on the crystal's structure and ground state.", "r²SCAN puts the magnetic metals Cr, Fe and Co too low in energy beside many of their compounds, so one that has been made can seem unstable, most of all where that element is among its competing phases.", "r²SCAN can give a metal moments that are too large, or that the real one lacks, and can choose the wrong order."], "structure": {"cell": {"a": 2.725, "c": 21.004}, "sites": [["Co", "1a", 0, 0, 0], ["Pd", "2h", "1/3", "2/3", 0.3266], ["Pt", "2g", 0, 0, 0.2142], ["Pt", "2g", 0, 0, 0.4378], ["Pt", "2h", "1/3", "2/3", 0.0988]], "relaxed_in": "r²SCAN", "starting_structure": "a calculated one from the Alexandria database"}, "values": {"anisotropy_constant_MJ_per_m3": 4.01, "anisotropy_energy_meV_per_magnetic_atom": 3.4, "easy_axis": "c", "direction_is_clear_of_the_k_point_error": true, "orbital_moments_μB": {"spins along c": {"Co": 0.087, "Pd": 0.032, "Pt1": 0.052, "Pt2": 0.016, "Pt3": 0.081}, "spins along a": {"Co": 0.017, "Pd": 0.015, "Pt1": 0.061, "Pt2": 0.02, "Pt3": 0.091}}}, "ground_state": {"method": "r²SCAN", "program": "dft", "energy_above_hull_meV_per_atom": 73, "magnetic_order": "antiferromagnetic"}, "notes_on_the_results": {"notes": ["In the calculated order, spins are parallel out to 20.57 Å, and opposed in all of the Co–Co pairs at 21.00 Å and in all at 21.18 Å. The real crystal's pattern can be another.", "Spin–orbit coupling is added to the collinear state by second variation. In r²SCAN the spin moments within atomic spheres are Co ±2.29, Pd ±0.29, Pt1 ±0.24, Pt2 ±0.07, Pt3 ±0.39 μB. The magnetic atoms are taken to be those of Co.", "The easy axis is c. Spins at right angles to it, along a, cost 3.38 meV per magnetic atom more, so K = 4.01 MJ/m³, to within about 0.37 from the k-points and how they are summed.", "In meV per magnetic atom, the energy along a less that along c is made of +2.89 from spin–orbit coupling in second variation with smearing, +0.62 from removing the smearing and −0.12 from the dipolar fields between the atoms (without a sample's shape). Half the change in each element's spin–orbit energy is Co +0.64, Pd −0.43, Pt +2.10. That splits what two elements cause together equally between them, and would add up to the first part if second order were exact.", "Orbital moments are means over a site's atoms, projected on orthogonalised (Löwdin) atomic orbitals, in second variation, and positive where parallel to the atom's spin.", "The dipolar part is summed over the spin density of the run without spin–orbit coupling. It leaves out each atom's field on itself, taking an atom to be all the points that lie nearest to it.", "In its projected form, r²SCAN sees the spin density only along the direction that is being tested, so a tilt of the spins away from that direction has no exchange field.", "The finest k-mesh has 5,292 points. The directions' energies are summed on it by tetrahedra, which have no smearing but converge more slowly with the k-mesh. The density, the spin and orbital moments and the elements' shares have a Gaussian smearing of 0.1 eV. The PAW data and the cutoff, of 627 eV, are the defaults of the DFT code."]}, "run_times": {"this_property": ["r²SCAN single point (18 atoms, 196 k-points, spin-polarised): 74 s on 8 vCPUs (Intel Xeon).", "NumPy and SciPy, dipolar sum over the spin density: 13 s on 8 vCPUs (Intel Xeon).", "r²SCAN single point with force-theorem magnetic anisotropy, continued from the converged state, 3 runs (18 atoms, 196 k-points, spin-polarised): from 5.1 min to 34 min (5,292-point k-mesh for the non-self-consistent bands) on 8 vCPUs (Intel Xeon), summing to 59 min.", "Together these used 8.1 vCPU-hours."]}}